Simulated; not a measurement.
{"material": "amorphous Zr₆₃N₃₇", "nominal_atomic_percent": {"N": 37.0, "Zr": 63.0}, "how_its_cells_were_made": "The learned potential PET-MAD-S 1.6 cooled 6 melts of about 100 atoms (starting temperature 3500 to 4100 K) at 240 to 760 K/ps, with its pressure corrected to DFT's, to 45% of their starting temperature, and then to 300 K in a few ps. VASP, in r²SCAN at one k-point, without spin, then relaxed each glass's atoms and volume at 0 K. Springs keep nitrogen atoms from pairing while a cell is hot, so a real melt might lose that nitrogen as gas. So fast a quench leaves more disorder than a real glass has, and the composition may really crystallise or unmix.", "cell": "Number 4 of 5. One cell's values scatter about the glass's.", "atoms_in_the_cell": {"N": 36, "Zr": 62}, "structure": {"method": "A learned potential's quench, relaxed in r²SCAN by VASP.", "cubic_cell_side_angstrom": 11.638, "positions_angstrom": {"N": [[3.45, 1.02, 5.34], [2.31, 6.1, 7.16], [5.85, 6.8, 4.6], [7.19, 6.58, 0.63], [1.06, 8.16, 10.49], [2.21, 7.06, 2.67], [0.24, 4.17, 4.34], [10.99, 10.24, 1.94], [5.09, 2.31, 7.47], [0.51, 2.2, 8.0], [1.48, 11.29, 7.62], [6.3, 1.01, 4.83], [11.46, 2.15, 10.89], [7.46, 11.14, 11.48], [11.01, 4.69, 8.28], [7.57, 9.45, 9.32], [7.56, 4.11, 8.73], [5.45, 9.92, 3.4], [4.31, 8.89, 9.68], [2.63, 1.51, 2.34], [2.36, 4.41, 1.17], [5.43, 1.19, 1.85], [1.74, 0.03, 0.1], [0.27, 7.42, 5.11], [11.03, 3.93, 1.57], [9.6, 7.1, 6.61], [4.85, 2.89, 11.58], [1.73, 5.51, 10.24], [8.43, 6.78, 3.49], [10.09, 10.0, 7.93], [5.65, 8.81, 0.82], [9.13, 1.06, 8.1], [9.23, 11.22, 5.61], [8.45, 1.91, 1.46], [10.79, 1.73, 5.11], [9.49, 7.25, 10.86]], "Zr": [[0.88, 5.11, 2.58], [6.04, 8.11, 8.47], [1.39, 0.86, 9.63], [2.01, 6.8, 0.44], [6.34, 4.78, 1.09], [4.06, 6.11, 3.38], [6.52, 7.74, 2.59], [3.72, 0.81, 0.48], [0.04, 6.52, 7.14], [11.19, 6.08, 10.06], [7.03, 1.99, 3.04], [2.12, 4.72, 5.44], [9.64, 3.1, 0.28], [7.26, 2.03, 8.45], [5.47, 4.45, 8.24], [1.5, 11.17, 2.18], [2.25, 7.87, 5.63], [7.97, 10.6, 7.33], [7.23, 5.01, 4.15], [4.88, 2.93, 5.38], [11.01, 0.36, 7.05], [1.95, 10.85, 5.44], [5.02, 7.28, 11.25], [1.55, 1.97, 4.21], [3.34, 10.17, 8.1], [0.48, 8.31, 3.05], [3.56, 4.5, 11.0], [9.05, 11.16, 9.78], [7.9, 5.54, 10.28], [9.19, 8.02, 8.62], [10.4, 9.11, 5.86], [8.48, 1.67, 5.74], [11.24, 0.06, 11.61], [8.83, 5.11, 7.31], [10.64, 11.48, 3.95], [7.69, 7.56, 5.6], [3.6, 8.92, 2.38], [4.99, 8.9, 5.2], [10.98, 8.68, 0.15], [10.33, 2.65, 9.07], [8.91, 11.48, 1.42], [10.19, 3.03, 3.33], [9.36, 6.15, 1.43], [6.69, 1.72, 11.6], [4.04, 3.14, 2.14], [4.35, 1.91, 9.48], [1.11, 2.61, 0.89], [2.67, 7.23, 9.01], [6.05, 10.73, 1.46], [4.64, 6.19, 6.36], [11.26, 3.48, 6.31], [10.24, 6.12, 4.59], [9.31, 8.76, 2.91], [5.82, 10.73, 10.0], [7.47, 10.69, 4.3], [0.41, 9.46, 8.76], [2.64, 9.69, 11.03], [5.3, 0.28, 6.62], [2.46, 1.77, 7.1], [4.35, 0.32, 3.57], [7.8, 8.61, 11.42], [1.61, 4.32, 8.51]]}}, "density": {"method": "The volume that VASP's r²SCAN gave after the learned potential's quench.", "known_error": "Against 31 measured amorphous metals it was 3% high on average, and its root-mean-square error in a change was 9%.", "g_per_cm3": 6.49}, "resistivity": {"method": "Calculated by the Kubo–Greenwood formula, in r²SCAN without spin, by our plane-wave PAW DFT code, at 500 eV on a shifted 3×3×3 mesh. The formula's delta function is broadened to a half-width of 0.1 eV at 1/e of its height. The conductivity is averaged over the axes. The structure is VASP's relaxed one, with no thermal motion, so the temperature enters only by the Fermi function. Spin–orbit coupling, localisation beyond the cell, and a real sample's impurities, voids and surfaces are left out.", "known_error": "It narrowly missed our bar on 93 measured amorphous metals with under 40% of Mn, Fe and Co. It was about 10% low on average, and the root-mean-square error of the logarithm was 26% (32% among films), against 53% for one constant. By a split made afterwards, the 71 that are based on transition metals give 21% against 28%, with 83% of clearly different pairs in the right order, where our bar is 85%. All ten that measure over 300 µΩ cm came out at 0.4 to 0.7 of that. Only one of the 93 held nitrogen, and none was a boride or phosphide of an early transition metal.", "cautions": ["Some of these results are doubtful; see the notes after them."], "at_300_k_microohm_cm": 282.0, "at_other_broadenings_microohm_cm": {"0.05 eV": 308.0, "0.2 eV": 261.0, "0.4 eV": 253.0}, "notes_on_the_results": {"cautions": ["In this cell, the program found no broadening at which the conductivity is level at 300 K.", "The ten checked alloys that were calculated at over 200 µΩ cm came out at 0.5 to 1.4 of their measured values, and mostly too low."]}}, "density_of_states": {"method": "Our sums over the same levels, in r²SCAN without spin, by our plane-wave PAW DFT code, each broadened by exp(−x²/s²) with s = 0.15 eV, and counting both spins.", "known_error": "It wasn't checked against measurements. A measured Sommerfeld coefficient is larger than the bare one, by the electrons' coupling to vibrations and spins.", "at_the_fermi_level_per_ev_and_atom": 0.49}, "run_times": ["r²SCAN ground state and Kubo–Greenwood sums in our DFT code (98 atoms): 170 s on 16 vCPUs (AMD EPYC)."]}